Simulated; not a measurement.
{"property": "adsorption energy beyond DFT", "adsorbate": "MeNH2", "adsorbate_name": "methylamine", "adsorbate_formula": "CH5N", "surface": "α-cristobalite SiO₂(101) with 4.9 single silanols per nm²", "series": ["Adsorption of ammonia and the methylamines on α-cristobalite SiO₂(101) with 4.9 single silanols per nm², changing the number of methyl groups", "Adsorption of ammonia and the primary amines, RNH2, on α-cristobalite SiO₂(101) with 4.9 single silanols per nm², changing the group R", "Adsorption of MeNH2 on hydroxylated crystalline oxides, changing the oxide", "Adsorption of MeNH2 on hydroxylated SiO₂, changing its form and face", "Adsorption of MeNH2 on the metals, nitrides and oxides that meet in selective deposition, changing the surface"], "definition": "The energy of the slab with one adsorbate, less those of the relaxed clean slab and the free adsorbate, so that a negative one means binding. It has no zero-point, thermal or spin–orbit term.", "slab": "The slab was cut from the bulk crystal, with two sheets of tetrahedra. Its lowest layers are held at the bulk's places, and their cut bonds are capped with H. Its top was annealed with the learned potential PET-MAD-S 1.6, and r²SCAN+rVV10 then chose among several forms. Its cell has 64 O, 32 Si and 16 H, and one adsorbate on one side, which is 0.61 per nm².", "structures": "A value beyond DFT is from single points on r²SCAN+rVV10's lattice and structures, and not at its own minimum. The structure with the adsorbate is the lowest found in which it stays whole, from poses that learned potentials proposed. No atom of it is within bonding distance of the surface. It donates 1 hydrogen bond and accepts 1 hydrogen bond.", "methods": {"RPA": "Exact exchange and the RPA's correlation on PBEsol's orbitals, with PAW, cutoffs of 570 eV for the orbitals and 200 eV for the response, and the DFT code's own corrections for that cutoff and for the mesh. It takes the whole slab, without spin, in a cell 22 Å high, with the Γ point, and the free adsorbate in a box. rSE adds renormalised single excitations.", "CCSD(T)-corrected": "The slab's value in RPA+rSE, plus CCSD(T)'s less RPA+rSE's on the slab's atoms that lie round the adsorbate, which are cut alike from the clean slab. With H on their 10 cut bonds they make the cluster H14O11Si7. CCSD(T) is MP2, extrapolated from triple- and quadruple-zeta sets with half of the counterpoise correction, plus its difference from MP2 in the smaller set, with frozen cores, frozen natural orbitals and a tolerance of 1 meV. The sets are correlation-consistent, with diffuse functions on N and O. The cluster's RPA is extrapolated like its MP2, and its functionals take the larger set.", "the functionals": "Plane-wave PAW DFT, with a dipole correction and Gaussian smearing of 0.01 eV, extrapolated to none. r²SCAN+rVV10 relaxed the slabs at a cutoff of 570 eV with the Γ point. rev-vdW-DF2, RPBE-D3, HSE06-D3 and ωB97M-V are self-consistent single points on those structures, at 510 eV (570 for ωB97M-V). D3 is the dftd3 library's, with zero damping for RPBE and Becke–Johnson damping for HSE06. The free adsorbate is in a box, at Γ. The DFT code's cutoffs are the middle of a smooth edge, and its single points have its search for lower electronic states. The slab's runs have no spin, and that with the adsorbate was tested for a magnetic state."}, "known_errors": {"beyond DFT": "Against 14 measured energies of small molecules on hydroxylated silica, CCSD(T)-corrected erred by 0.43 eV (79%) on average, nearly all by binding too strongly, which missed our marks; r²SCAN+rVV10 erred by 0.51 eV (95%) in the same cases. All but one set a powder against the best site of one patch of glass, which is a hollow or a strained Si. In tests of convergence alone, a finer mesh or a higher response cutoff moved the RPA by 0.01 eV (1%) on average. A larger cluster moved the corrected value by 0.01 eV (1%). It also keeps the difference between RPA+rSE in plane waves and in Gaussians, which was 0.02 eV (2%) on average and 0.09 eV at most.", "the functionals": "Against 14 measured energies of small molecules on hydroxylated silica, r²SCAN+rVV10 failed our check. It missed them by 0.51 eV on average (95% of their mean), mostly binding too strongly, and changes between like cases by 0.30 eV (326%). The other methods' errors in the energies were 83% in rev-vdW-DF2, 78% in RPBE-D3, 101% in HSE06-D3 and 93% in ωB97M-V. All but one of those cases set a powder against the best site of a small patch of glass, which has deep hollows and strained Si. They leave out additions across a Si–O bond, by a rule made after the first results. On quartz, the one crystal, r²SCAN+rVV10's error was 5%. In 76 adsorptions of molecules on silicon and, less often, its oxide and nitride, mostly weak ones, the mean differences from our values corrected to CCSD(T) were 8% (0.05 eV) for r²SCAN+rVV10, 10% for rev-vdW-DF2, 12% for ωB97M-V, 15% for RPBE-D3 and 17% for HSE06-D3. In 70 random cases, two searches that were at least as thorough as this one differed by over 0.05 eV in five (by up to 1.2 eV, or about 50%), and in a sixth only one of them found a minimum with the molecule whole. So a lower structure is missed in a few per cent or more. In 25 cases, 1.3 to 2 times the area moved the energy by 0.02 eV on average (1%), and 0.19 at most. In 27 cases on nine crystalline faces, a slab half as thick again moved it by 0.01 eV on average (1%) and 0.08 at most, but on rutile TiO₂(110) the thickness moved it by up to 0.3 eV (12%)."}, "adsorption_energy_eV": {"CCSD(T)-corrected": -0.79, "RPA+rSE": -0.83, "RPA": -0.71, "r²SCAN+rVV10": -0.89, "rev-vdW-DF2": -0.86, "RPBE-D3": -0.83, "HSE06-D3": -0.86, "ωB97M-V": -0.79}, "agreement": "All the methods agree on the sign.", "by_how_much_each_binds_more_than_that_CCSD(T)_value_percent": {"RPA+rSE": 5, "RPA": -10, "r²SCAN+rVV10": 13, "rev-vdW-DF2": 9, "RPBE-D3": 5, "HSE06-D3": 9, "ωB97M-V": 0}, "parts_of_RPA+rSE_eV": {"without_correlation": 0.03, "RPA_correlation": -0.74, "single_excitations": -0.12}, "the_cluster": {"adsorption_energy_on_it_alone_eV": {"r²SCAN+rVV10": -0.78, "ωB97M-V": -0.67, "Hartree–Fock": -0.09, "MP2": -0.69, "RPA": -0.58, "RPA+rSE": -0.7, "CCSD(T)": -0.66}, "the_slab's_CCSD(T)_value_with_r²SCAN+rVV10_in_place_of_RPA+rSE_eV": -0.77, "whole_counterpoise_correction_of_extrapolated_MP2_eV": 0.013, "largest_T1_diagnostic": 0.012, "structure": {"about": "In Å, with z along the outward normal. The cluster's last 10 H are its caps.", "adsorbate": ["C 0.00 0.00 0.00", "N -1.13 -0.94 0.08", "H 0.22 0.19 -1.05", "H -0.28 0.95 0.46", "H 0.90 -0.38 0.48", "H -1.38 -1.10 1.05", "H -0.85 -1.84 -0.30"], "cluster": ["O -2.37 -2.96 -4.18", "Si -1.57 -1.55 -4.18", "O -2.57 -0.33 -3.87", "Si 3.25 -0.60 -3.57", "Si -0.51 2.57 -3.56", "O 0.97 1.97 -3.30", "O 3.35 0.97 -3.20", "Si -2.96 -4.01 -3.09", "Si 2.52 2.34 -3.09", "O -0.40 -1.55 -3.05", "Si 0.94 -2.39 -2.70", "Si -2.81 0.75 -2.68", "O 2.18 -1.36 -2.64", "O -1.55 1.77 -2.61", "O -2.85 -3.36 -1.60", "O 2.75 3.03 -1.62", "H -3.17 -2.45 -1.50", "H 3.67 3.00 -1.30", "O 0.77 -3.07 -1.23", "O -3.11 -0.01 -1.29", "H 0.62 -4.02 -1.20", "H -2.31 -0.38 -0.71", "H -0.95 -1.34 -5.51", "H 2.82 -0.80 -4.98", "H 4.60 -1.16 -3.32", "H -0.93 2.39 -4.97", "H -0.41 4.01 -3.20", "H -4.34 -4.42 -3.45", "H -2.17 -5.27 -3.10", "H 2.98 3.29 -4.13", "H 1.11 -3.44 -3.74", "H -4.03 1.53 -3.02"]}}, "run_times": ["r²SCAN+rVV10 and ωB97M-V on capped clusters or the free adsorbate, in a quadruple-zeta basis, in the DFT code (39 atoms): 16 s on one H200.", "r²SCAN+rVV10 and ωB97M-V on capped clusters or the free adsorbate, in a quadruple-zeta basis, in the DFT code (7 atoms): 6 s on 16 vCPUs (AMD EPYC).", "MP2 on capped clusters or the adsorbate, in triple- and quadruple-zeta bases, in the DFT code (39 atoms): 96 s on one H200.", "MP2 on capped clusters or the adsorbate, in triple- and quadruple-zeta bases, in the DFT code (7 atoms): 5 s on 16 vCPUs (AMD EPYC).", "the RPA on PBEsol's orbitals, for capped clusters or the adsorbate, in triple- and quadruple-zeta bases, in the DFT code (39 atoms): 120 s on one H200.", "the RPA on PBEsol's orbitals, for capped clusters or the adsorbate, in triple- and quadruple-zeta bases, in the DFT code (7 atoms): 7 s on 16 vCPUs (AMD EPYC).", "CCSD(T) on capped clusters or the free adsorbate, in a triple-zeta basis, in the DFT code (39 atoms): 36 s on one H200.", "CCSD(T) on capped clusters or the free adsorbate, in a triple-zeta basis, in the DFT code (7 atoms): 5 s on 16 vCPUs (Intel Xeon).", "the RPA on PBEsol's orbitals, in the DFT code, 2 runs (112 to 119 atoms): 80 to 83 s each on one H200.", "the RPA on PBEsol's orbitals, for the free adsorbate, in the DFT code (7 atoms): 20 s on one H200."]}